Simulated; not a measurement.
{"material": "amorphous Hf₀.₈Si₀.₂O₁.₄₅N₀.₃₆ on SiGe", "family": "amorphous insulators on silicon, germanium and other cubic channels", "design": {"channel": "SiGe", "host": "Hf", "guest": "Si", "share": 0.2, "nitrogen": 0.2}, "what": "one periodic stack of amorphous Hf₀.₈Si₀.₂O₁.₄₅N₀.₃₆ and SiGe(001), with two interfaces", "formula": "Hf36Ge44N20O76Si53", "method": "A stack is periodic, with two abrupt interfaces on SiGe(001), and has no native oxide, interlayer, hydrogen or fixed charge. The insulator has just enough extra anions to take the electrons of the faces' cut bonds. The channel is an unstrained, ordered cell of eight atoms, and not a random alloy. The insulator was melted and quenched between the faces by the learned potential PET-MAD, with every mass set to 25 u, under restraints that keep the channel whole, its back bonds free of anions, the anions apart and the film unpolarised. Then r²SCAN relaxed it for up to about eight steps at one k-point, with the channel's inner planes held, and lined up the two sides by the potentials at their atoms. The insulator's edges are medians over 6 cells of the glass alone, which PET-MAD quenched and r²SCAN relaxed. They are from PBE0 with 1/ε∞ of exact exchange, in one snapshot of PET-MAD's zero-point and 300 K vibrations. The channel's edges are HSE06's at r²SCAN's lattice, with the valence edge raised as spin–orbit coupling raises r²SCAN's. The code is our DFT code, but for the channel's lattice and spin–orbit shift and the glass's ε∞, which are VASP's.", "check_against_measurements": {"summary": "This method failed its check, against internal photoemission from one group on 12 channels and photoemission from seven groups on silicon. Between channels, a change in the insulator's conduction edge over the channel's valence edge was 0.68 eV off (root mean square), where 0.5 was allowed and predicting no change gives 0.70. A change of insulator was 0.69 eV off for electrons, against 0.64, and 0.87 for holes, against 0.92. Without silica, both were about twice as far off as predicting no change. Against internal photoemission, the conduction edges of insulators other than silica lay 0.5 eV too low on silicon, on average, and 0.5 eV too high on germanium. Barriers for holes were 0.7 eV too high on average, and Al₂O₃'s and HfO₂'s on silicon 0.9 to 2.3 eV too high. Nine of the alloy channels weren't compared, SiGe among them. The channel's gap, which the barrier for electrons subtracts, is unchecked, as are the density, the permittivity and the bonds.", "properties": {}}, "caveats": ["The potential feels no long-range field, and it sets where the ions near the interface end up, and so the interface's dipole. Melting eight pairs again in r²SCAN moved their mean barriers by up to 0.7 eV, and the standard errors leave that out.", "A stack has a gap if r²SCAN gives it over 0.3 eV at its one k-point. The others are averaged in, and the mean is unsound if they are the majority.", "By our own rule, a cell is partly crystallised if its cations' strongest Bragg peak is over half a perfect crystal's. Glassy ones have 0.15 to 0.4 of it, and some lie between.", "The hybrid's gaps of these glasses can miss those of real films by about 2 eV either way. Silica's is 9.9 eV against a measured 8.9 (Afanas'ev and Stesmans, 2000)."], "this_stack": {"electron_barrier_ev": 1.47, "hole_barrier_ev": 2.937, "r2scan_gap_at_one_k_point_ev": 0.966}, "mean_of_all_stacks": {"electron_barrier_ev": 2.209, "hole_barrier_ev": 2.201, "percent_with_a_gap": 60.0}, "partly_crystallised": false, "strongest_bragg_peak_of_the_cations": 0.242, "mean_atom_of_the_channel_faces": {"bonds_to_insulator_anions": 2.0, "bonds_to_insulator_cations": 0.0, "bonds_along_the_face": 0.0, "share_with_under_four_bonds": 0.062}, "largest_force_left_ev_angstrom": 0.135, "quench_ps": 13.8, "structure_from_learned_potential": {"lattice_angstrom": [[11.106, 0.0, 0.0], [0.0, 11.106, 0.0], [0.0, 0.0, 31.647]], "sites_fractional": [["Si", 0.9796, 0.9621, 0.4395], ["Ge", 0.2471, 0.2708, 0.4625], ["Si", 0.9969, 0.4987, 0.4372], ["Ge", 0.2903, 0.7799, 0.4434], ["Si", 0.4922, 0.9934, 0.429], ["Ge", 0.7065, 0.2096, 0.4392], ["Si", 0.4758, 0.4484, 0.4425], ["Ge", 0.773, 0.7545, 0.4331], ["Si", 0.1251, 0.3674, 0.4014], ["Ge", 0.3561, 0.133, 0.3988], ["Si", 0.1282, 0.8681, 0.3972], ["Ge", 0.3799, 0.6119, 0.4008], ["Si", 0.6156, 0.3628, 0.3938], ["Ge", 0.8777, 0.1133, 0.3981], ["Si", 0.6231, 0.8677, 0.392], ["Ge", 0.8902, 0.6221, 0.3889], ["Si", 0.0033, 0.2472, 0.3546], ["Ge", 0.2425, 0.0012, 0.3524], ["Si", 0.0102, 0.7528, 0.3495], ["Ge", 0.2443, 0.4969, 0.3544], ["Si", 0.4913, 0.2435, 0.3513], ["Ge", 0.7467, 0.9988, 0.3506], ["Si", 0.4993, 0.7389, 0.3522], ["Ge", 0.7447, 0.4975, 0.3514], ["Si", 0.1223, 0.125, 0.3071], ["Ge", 0.3778, 0.375, 0.3071], ["Si", 0.1223, 0.625, 0.3071], ["Ge", 0.3778, 0.875, 0.3071], ["Si", 0.6223, 0.125, 0.3071], ["Ge", 0.8778, 0.375, 0.3071], ["Si", 0.6223, 0.625, 0.3071], ["Ge", 0.8778, 0.875, 0.3071], ["Si", 0.0027, 0.0, 0.2632], ["Ge", 0.2472, 0.25, 0.2632], ["Si", 0.0027, 0.5, 0.2632], ["Ge", 0.2472, 0.75, 0.2632], ["Si", 0.5027, 0.0, 0.2632], ["Ge", 0.7472, 0.25, 0.2632], ["Si", 0.5027, 0.5, 0.2632], ["Ge", 0.7472, 0.75, 0.2632], ["Si", 0.1223, 0.375, 0.2193], ["Ge", 0.3778, 0.125, 0.2193], ["Si", 0.1223, 0.875, 0.2193], ["Ge", 0.3778, 0.625, 0.2193], ["Si", 0.6223, 0.375, 0.2193], ["Ge", 0.8778, 0.125, 0.2193], ["Si", 0.6223, 0.875, 0.2193], ["Ge", 0.8778, 0.625, 0.2193], ["Si", 0.0027, 0.25, 0.1755], ["Ge", 0.2472, 0.0, 0.1755], ["Si", 0.0027, 0.75, 0.1755], ["Ge", 0.2472, 0.5, 0.1755], ["Si", 0.5027, 0.25, 0.1755], ["Ge", 0.7472, 0.0, 0.1755], ["Si", 0.5027, 0.75, 0.1755], ["Ge", 0.7472, 0.5, 0.1755], ["Si", 0.1223, 0.125, 0.1316], ["Ge", 0.3778, 0.375, 0.1316], ["Si", 0.1223, 0.625, 0.1316], ["Ge", 0.3778, 0.875, 0.1316], ["Si", 0.6223, 0.125, 0.1316], ["Ge", 0.8778, 0.375, 0.1316], ["Si", 0.6223, 0.625, 0.1316], ["Ge", 0.8778, 0.875, 0.1316], ["Si", 0.0051, 0.9979, 0.085], ["Ge", 0.2554, 0.2388, 0.0891], ["Si", 0.0045, 0.5014, 0.0867], ["Ge", 0.2447, 0.7487, 0.085], ["Si", 0.5031, 0.001, 0.0892], ["Ge", 0.7492, 0.2483, 0.0863], ["Si", 0.5017, 0.502, 0.0899], ["Ge", 0.7573, 0.7386, 0.0875], ["Si", 0.1359, 0.373, 0.0497], ["Ge", 0.3738, 0.1077, 0.0421], ["Si", 0.1237, 0.8741, 0.0374], ["Ge", 0.3849, 0.6245, 0.0443], ["Si", 0.6216, 0.3832, 0.0465], ["Ge", 0.8737, 0.1183, 0.0406], ["Si", 0.6221, 0.8671, 0.0513], ["Ge", 0.8809, 0.6151, 0.0369], ["Si", 0.0151, 0.2512, 0.0091], ["Ge", 0.2921, 0.9488, 0.9899], ["Si", 0.9798, 0.7704, 0.9942], ["Ge", 0.2781, 0.4749, 0.0015], ["Si", 0.4868, 0.262, 0.0095], ["Ge", 0.738, 0.971, 0.9991], ["Si", 0.5151, 0.7466, 0.0039], ["Ge", 0.7057, 0.5252, 0.9919], ["Hf", 0.8995, 0.4036, 0.9258], ["N", 0.0719, 0.3136, 0.8982], ["O", 0.4434, 0.4811, 0.8918], ["O", 0.9124, 0.1404, 0.5419], ["O", 0.7357, 0.8159, 0.5879], ["Hf", 0.7317, 0.4837, 0.4878], ["O", 0.3918, 0.6328, 0.818], ["O", 0.6495, 0.3784, 0.8155], ["Hf", 0.609, 0.7774, 0.6895], ["O", 0.6392, 0.9228, 0.8263], ["Hf", 0.928, 0.9743, 0.8633], ["O", 0.6307, 0.9644, 0.7161], ["Hf", 0.5395, 0.3624, 0.9294], ["O", 0.058, 0.3386, 0.8102], ["O", 0.2013, 0.2865, 0.596], ["O", 0.3206, 0.4738, 0.6968], ["O", 0.9649, 0.8324, 0.7165], ["N", 0.8726, 0.5337, 0.8056], ["O", 0.5492, 0.5517, 0.5743], ["O", 0.6511, 0.4518, 0.7353], ["Hf", 0.373, 0.8918, 0.5233], ["Si", 0.293, 0.405, 0.7437], ["Hf", 0.2617, 0.1284, 0.5771], ["Hf", 0.0163, 0.7005, 0.889], ["O", 0.0526, 0.047, 0.7545], ["O", 0.1059, 0.7392, 0.577], ["O", 0.1092, 0.1712, 0.9816], ["N", 0.4024, 0.9006, 0.4569], ["O", 0.4917, 0.188, 0.8032], ["O", 0.9935, 0.1409, 0.8335], ["O", 0.3207, 0.273, 0.9138], ["N", 0.2933, 0.0064, 0.9337], ["N", 0.0787, 0.8375, 0.8461], ["N", 0.2381, 0.9788, 0.7968], ["O", 0.7716, 0.8126, 0.6713], ["Hf", 0.617, 0.9371, 0.5902], ["N", 0.4141, 0.8371, 0.9776], ["O", 0.2355, 0.7984, 0.7466], ["Hf", 0.0643, 0.5256, 0.8033], ["O", 0.0369, 0.0247, 0.4816], ["Si", 0.9119, 0.5087, 0.564], ["O", 0.3182, 0.9159, 0.5847], ["O", 0.7876, 0.0721, 0.8801], ["N", 0.9709, 0.8787, 0.6319], ["O", 0.6847, 0.7603, 0.7519], ["O", 0.0237, 0.4145, 0.5627], ["Hf", 0.2617, 0.669, 0.7028], ["O", 0.4401, 0.4067, 0.7587], ["N", 0.7838, 0.4427, 0.547], ["O", 0.0355, 0.688, 0.7691], ["O", 0.6564, 0.2001, 0.7085], ["Hf", 0.7582, 0.4965, 0.8509], ["O", 0.4519, 0.6714, 0.7072], ["O", 0.0662, 0.0196, 0.9014], ["N", 0.4764, 0.3041, 0.5621], ["O", 0.5662, 0.2608, 0.88], ["O", 0.4201, 0.1123, 0.6203], ["Hf", 0.1458, 0.1542, 0.7879], ["O", 0.8597, 0.3308, 0.8666], ["O", 0.0845, 0.5718, 0.4685], ["O", 0.3781, 0.0795, 0.5262], ["N", 0.4038, 0.3394, 0.4742], ["Hf", 0.5083, 0.1994, 0.5103], ["O", 0.9261, 0.8998, 0.5403], ["N", 0.189, 0.2511, 0.5167], ["O", 0.368, 0.8371, 0.8707], ["O", 0.5219, 0.87, 0.6422], ["O", 0.8402, 0.0281, 0.6928], ["Hf", 0.1439, 0.6341, 0.5247], ["Hf", 0.556, 0.2322, 0.6155], ["Hf", 0.5108, 0.497, 0.6973], ["O", 0.8821, 0.4303, 0.4591], ["Hf", 0.7195, 0.7871, 0.9313], ["O", 0.0442, 0.727, 0.9502], ["N", 0.7123, 0.4326, 0.9386], ["O", 0.6341, 0.1191, 0.5597], ["Hf", 0.507, 0.7655, 0.8319], ["Si", 0.1652, 0.363, 0.5535], ["N", 0.6286, 0.6688, 0.9761], ["Hf", 0.641, 0.103, 0.849], ["Si", 0.9844, 0.6822, 0.7201], ["N", 0.2614, 0.7525, 0.5004], ["O", 0.7116, 0.1231, 0.7881], ["O", 0.5804, 0.0915, 0.4572], ["O", 0.2606, 0.8022, 0.6584], ["O", 0.8641, 0.6062, 0.718], ["O", 0.4524, 0.857, 0.7803], ["O", 0.0898, 0.6368, 0.6896], ["O", 0.226, 0.1324, 0.8544], ["Hf", 0.1731, 0.1554, 0.9242], ["Hf", 0.3621, 0.9665, 0.6554], ["O", 0.8829, 0.5689, 0.8993], ["O", 0.89, 0.9177, 0.7996], ["Hf", 0.4739, 0.4859, 0.8275], ["Hf", 0.0703, 0.8778, 0.779], ["Hf", 0.1452, 0.8816, 0.612], ["O", 0.206, 0.0434, 0.6378], ["O", 0.6331, 0.6045, 0.6629], ["Hf", 0.3903, 0.2092, 0.8568], ["N", 0.2492, 0.4928, 0.5453], ["O", 0.2373, 0.2723, 0.7499], ["Hf", 0.9057, 0.7705, 0.5819], ["Hf", 0.7416, 0.5872, 0.7641], ["O", 0.5546, 0.2142, 0.9675], ["O", 0.7401, 0.6581, 0.4758], ["Si", 0.6976, 0.0723, 0.6887], ["O", 0.2213, 0.5001, 0.9503], ["O", 0.4097, 0.3776, 0.9862], ["N", 0.6499, 0.9431, 0.9504], ["N", 0.6855, 0.2801, 0.4921], ["Hf", 0.6107, 0.2713, 0.7663], ["O", 0.209, 0.5123, 0.7626], ["O", 0.875, 0.8675, 0.4529], ["O", 0.856, 0.848, 0.9811], ["O", 0.3617, 0.9825, 0.7173], ["O", 0.6579, 0.0749, 0.6393], ["Hf", 0.7263, 0.9354, 0.7737], ["Hf", 0.4314, 0.4651, 0.5376], ["O", 0.4809, 0.0514, 0.8752], ["Si", 0.8905, 0.8955, 0.6754], ["O", 0.536, 0.8697, 0.5416], ["Hf", 0.774, 0.2464, 0.5489], ["Hf", 0.4701, 0.9192, 0.9212], ["O", 0.9379, 0.3499, 0.9825], ["Hf", 0.2318, 0.4375, 0.892], ["O", 0.1164, 0.0188, 0.5614], ["N", 0.12, 0.5639, 0.8617], ["O", 0.3223, 0.3697, 0.8357], ["O", 0.577, 0.7833, 0.8936], ["Si", 0.3311, 0.9103, 0.7608], ["Si", 0.9957, 0.0237, 0.5313], ["Hf", 0.6794, 0.4976, 0.6102], ["O", 0.542, 0.5135, 0.4847], ["O", 0.7236, 0.3102, 0.6081], ["O", 0.857, 0.5756, 0.6072], ["N", 0.6312, 0.6112, 0.826], ["O", 0.5398, 0.3908, 0.6477], ["O", 0.8636, 0.8144, 0.8902], ["Hf", 0.2231, 0.9416, 0.8641], ["O", 0.9493, 0.6279, 0.5372], ["Si", 0.995, 0.2782, 0.8526]]}, "structure_after_r2scan": {"lattice_angstrom": [[11.106, 0.0, 0.0], [0.0, 11.106, 0.0], [0.0, 0.0, 31.647]], "sites_fractional": [["Si", 0.9794, 0.9695, 0.4377], ["Ge", 0.2475, 0.2824, 0.4606], ["Si", 0.9964, 0.5045, 0.4358], ["Ge", 0.2909, 0.7869, 0.4426], ["Si", 0.4933, 0.9988, 0.4284], ["Ge", 0.7065, 0.2167, 0.4384], ["Si", 0.4774, 0.4586, 0.4406], ["Ge", 0.7738, 0.7632, 0.4317], ["Si", 0.1235, 0.372, 0.4006], ["Ge", 0.3574, 0.1368, 0.3983], ["Si", 0.1296, 0.8724, 0.397], ["Ge", 0.3778, 0.6184, 0.4001], ["Si", 0.6158, 0.3673, 0.3928], ["Ge", 0.8758, 0.1189, 0.3976], ["Si", 0.6226, 0.8718, 0.3919], ["Ge", 0.8897, 0.6293, 0.3883], ["Si", 0.0034, 0.2495, 0.3539], ["Ge", 0.2445, 0.0031, 0.3517], ["Si", 0.0122, 0.7562, 0.3487], ["Ge", 0.2448, 0.4988, 0.3536], ["Si", 0.4913, 0.2459, 0.3506], ["Ge", 0.7471, 0.9996, 0.3502], ["Si", 0.5009, 0.7418, 0.3517], ["Ge", 0.747, 0.4997, 0.3509], ["Si", 0.1223, 0.125, 0.3071], ["Ge", 0.3778, 0.375, 0.3071], ["Si", 0.1223, 0.625, 0.3071], ["Ge", 0.3778, 0.875, 0.3071], ["Si", 0.6223, 0.125, 0.3071], ["Ge", 0.8778, 0.375, 0.3071], ["Si", 0.6223, 0.625, 0.3071], ["Ge", 0.8778, 0.875, 0.3071], ["Si", 0.0027, 0.0, 0.2632], ["Ge", 0.2472, 0.25, 0.2632], ["Si", 0.0027, 0.5, 0.2632], ["Ge", 0.2472, 0.75, 0.2632], ["Si", 0.5027, 0.0, 0.2632], ["Ge", 0.7472, 0.25, 0.2632], ["Si", 0.5027, 0.5, 0.2632], ["Ge", 0.7472, 0.75, 0.2632], ["Si", 0.1223, 0.375, 0.2193], ["Ge", 0.3778, 0.125, 0.2193], ["Si", 0.1223, 0.875, 0.2193], ["Ge", 0.3778, 0.625, 0.2193], ["Si", 0.6223, 0.375, 0.2193], ["Ge", 0.8778, 0.125, 0.2193], ["Si", 0.6223, 0.875, 0.2193], ["Ge", 0.8778, 0.625, 0.2193], ["Si", 0.0027, 0.25, 0.1755], ["Ge", 0.2472, 0.0, 0.1755], ["Si", 0.0027, 0.75, 0.1755], ["Ge", 0.2472, 0.5, 0.1755], ["Si", 0.5027, 0.25, 0.1755], ["Ge", 0.7472, 0.0, 0.1755], ["Si", 0.5027, 0.75, 0.1755], ["Ge", 0.7472, 0.5, 0.1755], ["Si", 0.1223, 0.125, 0.1316], ["Ge", 0.3778, 0.375, 0.1316], ["Si", 0.1223, 0.625, 0.1316], ["Ge", 0.3778, 0.875, 0.1316], ["Si", 0.6223, 0.125, 0.1316], ["Ge", 0.8778, 0.375, 0.1316], ["Si", 0.6223, 0.625, 0.1316], ["Ge", 0.8778, 0.875, 0.1316], ["Si", 0.0031, 0.0006, 0.0848], ["Ge", 0.2539, 0.2405, 0.0888], ["Si", 0.0023, 0.503, 0.0865], ["Ge", 0.2433, 0.751, 0.0853], ["Si", 0.5011, 0.0031, 0.089], ["Ge", 0.748, 0.2508, 0.0864], ["Si", 0.4996, 0.5038, 0.0896], ["Ge", 0.7556, 0.7405, 0.0873], ["Si", 0.1328, 0.3746, 0.0494], ["Ge", 0.3737, 0.1121, 0.0408], ["Si", 0.1231, 0.8776, 0.0372], ["Ge", 0.3822, 0.6278, 0.0436], ["Si", 0.6208, 0.3859, 0.0462], ["Ge", 0.8718, 0.1225, 0.0402], ["Si", 0.6194, 0.8684, 0.0513], ["Ge", 0.8794, 0.6181, 0.0357], ["Si", 0.011, 0.2561, 0.0083], ["Ge", 0.2903, 0.955, 0.9887], ["Si", 0.9783, 0.7752, 0.9945], ["Ge", 0.2737, 0.4784, 0.002], ["Si", 0.4855, 0.2682, 0.0087], ["Ge", 0.7368, 0.9728, 0.9999], ["Si", 0.5114, 0.7523, 0.0033], ["Ge", 0.7021, 0.5314, 0.9913], ["Hf", 0.8971, 0.417, 0.9253], ["N", 0.0705, 0.3253, 0.8973], ["O", 0.4413, 0.4934, 0.8912], ["O", 0.9121, 0.1551, 0.5395], ["O", 0.7327, 0.8335, 0.5865], ["Hf", 0.7312, 0.4938, 0.486], ["O", 0.3903, 0.6464, 0.8179], ["O", 0.6499, 0.3901, 0.8143], ["Hf", 0.6063, 0.7927, 0.688], ["O", 0.6366, 0.9376, 0.8245], ["Hf", 0.925, 0.9875, 0.862], ["O", 0.6295, 0.9803, 0.7147], ["Hf", 0.5367, 0.374, 0.9291], ["O", 0.0556, 0.3545, 0.8094], ["O", 0.1967, 0.3, 0.5947], ["O", 0.3191, 0.487, 0.6956], ["O", 0.9617, 0.8471, 0.7147], ["N", 0.8706, 0.5501, 0.8053], ["O", 0.5514, 0.5632, 0.5718], ["O", 0.6479, 0.4679, 0.7344], ["Hf", 0.3689, 0.9023, 0.5223], ["Si", 0.2904, 0.4195, 0.7424], ["Hf", 0.2588, 0.1431, 0.5751], ["Hf", 0.0125, 0.7142, 0.8884], ["O", 0.0518, 0.061, 0.7533], ["O", 0.1025, 0.7514, 0.5757], ["O", 0.1052, 0.1779, 0.9802], ["N", 0.4018, 0.9077, 0.4565], ["O", 0.4887, 0.2035, 0.8023], ["O", 0.9926, 0.1551, 0.832], ["O", 0.3183, 0.2846, 0.9129], ["N", 0.2914, 0.0153, 0.9325], ["N", 0.0767, 0.8519, 0.8447], ["N", 0.2361, 0.9917, 0.796], ["O", 0.7686, 0.8279, 0.6696], ["Hf", 0.6116, 0.9519, 0.5888], ["N", 0.4136, 0.8451, 0.9762], ["O", 0.2338, 0.8119, 0.7455], ["Hf", 0.0618, 0.5402, 0.8025], ["O", 0.0353, 0.0354, 0.4796], ["Si", 0.9101, 0.525, 0.5617], ["O", 0.3167, 0.9287, 0.584], ["O", 0.7858, 0.0875, 0.8783], ["N", 0.9681, 0.8922, 0.6298], ["O", 0.6827, 0.7753, 0.7508], ["O", 0.0264, 0.4362, 0.5603], ["Hf", 0.2599, 0.6837, 0.7017], ["O", 0.4369, 0.4204, 0.7578], ["N", 0.7842, 0.4546, 0.5452], ["O", 0.033, 0.7026, 0.7676], ["O", 0.6549, 0.2157, 0.7071], ["Hf", 0.7559, 0.5104, 0.8503], ["O", 0.4493, 0.6863, 0.7054], ["O", 0.0633, 0.033, 0.9], ["N", 0.4733, 0.3159, 0.5598], ["O", 0.5646, 0.2757, 0.8791], ["O", 0.4169, 0.127, 0.6187], ["Hf", 0.1436, 0.1678, 0.7869], ["O", 0.8588, 0.3453, 0.8656], ["O", 0.0842, 0.5731, 0.4684], ["O", 0.3742, 0.0901, 0.5241], ["N", 0.4036, 0.3525, 0.4723], ["Hf", 0.5048, 0.2084, 0.5083], ["O", 0.9223, 0.915, 0.5388], ["N", 0.1914, 0.2648, 0.5156], ["O", 0.3689, 0.8501, 0.8696], ["O", 0.5187, 0.8851, 0.6411], ["O", 0.8381, 0.044, 0.6905], ["Hf", 0.1411, 0.6428, 0.5239], ["Hf", 0.552, 0.2472, 0.6137], ["Hf", 0.5091, 0.5118, 0.6955], ["O", 0.8797, 0.4376, 0.4572], ["Hf", 0.7192, 0.793, 0.9308], ["O", 0.0419, 0.7361, 0.9496], ["N", 0.7105, 0.4419, 0.9372], ["O", 0.631, 0.1332, 0.5583], ["Hf", 0.5071, 0.7791, 0.8309], ["Si", 0.1661, 0.3776, 0.552], ["N", 0.6246, 0.6753, 0.9751], ["Hf", 0.6392, 0.1184, 0.8477], ["Si", 0.9823, 0.6972, 0.7185], ["N", 0.2574, 0.7609, 0.4993], ["O", 0.7087, 0.1377, 0.7868], ["O", 0.5801, 0.0971, 0.4569], ["O", 0.2583, 0.8167, 0.6575], ["O", 0.8622, 0.6202, 0.7169], ["O", 0.4503, 0.8691, 0.7789], ["O", 0.0882, 0.6521, 0.6882], ["O", 0.2262, 0.1439, 0.8534], ["Hf", 0.1711, 0.1664, 0.9233], ["Hf", 0.3584, 0.9822, 0.6542], ["O", 0.8766, 0.5856, 0.8993], ["O", 0.8878, 0.933, 0.7984], ["Hf", 0.4712, 0.4989, 0.8265], ["Hf", 0.0687, 0.8911, 0.7778], ["Hf", 0.1434, 0.8933, 0.6105], ["O", 0.2032, 0.0563, 0.6359], ["O", 0.6303, 0.6193, 0.6614], ["Hf", 0.3889, 0.2228, 0.8564], ["N", 0.2526, 0.5056, 0.5446], ["O", 0.2343, 0.2867, 0.7486], ["Hf", 0.9014, 0.7852, 0.5799], ["Hf", 0.74, 0.6027, 0.763], ["O", 0.5519, 0.2239, 0.9658], ["O", 0.7433, 0.6671, 0.4748], ["Si", 0.6954, 0.088, 0.687], ["O", 0.2193, 0.5078, 0.9505], ["O", 0.4054, 0.383, 0.9863], ["N", 0.651, 0.949, 0.9504], ["N", 0.6836, 0.2899, 0.4908], ["Hf", 0.6072, 0.2863, 0.7652], ["O", 0.2073, 0.5273, 0.7615], ["O", 0.8756, 0.8755, 0.4518], ["O", 0.8549, 0.8528, 0.9809], ["O", 0.3584, 0.9968, 0.7165], ["O", 0.6543, 0.0902, 0.6378], ["Hf", 0.7246, 0.951, 0.7723], ["Hf", 0.432, 0.4772, 0.5351], ["O", 0.4809, 0.0653, 0.8751], ["Si", 0.8876, 0.9108, 0.6734], ["O", 0.5317, 0.8814, 0.5408], ["Hf", 0.7727, 0.2582, 0.5475], ["Hf", 0.4717, 0.931, 0.9208], ["O", 0.9357, 0.3543, 0.9806], ["Hf", 0.2307, 0.4508, 0.8917], ["O", 0.1148, 0.0317, 0.5592], ["N", 0.1157, 0.5764, 0.8614], ["O", 0.3201, 0.3832, 0.8352], ["O", 0.5789, 0.7962, 0.8924], ["Si", 0.329, 0.924, 0.7599], ["Si", 0.9942, 0.0371, 0.5293], ["Hf", 0.6784, 0.5105, 0.6086], ["O", 0.5433, 0.5263, 0.482], ["O", 0.7195, 0.3242, 0.6059], ["O", 0.8554, 0.5909, 0.6051], ["N", 0.6291, 0.6231, 0.8242], ["O", 0.5373, 0.4055, 0.6461], ["O", 0.8617, 0.8293, 0.8894], ["Hf", 0.2229, 0.9531, 0.8632], ["O", 0.9443, 0.6444, 0.5346], ["Si", 0.9938, 0.2922, 0.8517]]}, "definitions": "The barrier for holes is the channel's valence edge less the insulator's, and that for electrons is the insulator's conduction edge less the channel's. By our own rule, the glass's valence edge passes over one filled level for every 20 anions, which in oxides usually puts it 0.2 to 0.7 eV under the highest, and with nitrogen can put it further. Its conduction edge passes over up to as many empty levels that are spread over fewer than ten atoms.", "run_times": ["r²SCAN and HSE06 on the channel's crystal in our DFT code (8 atoms): 40 s on 16 vCPUs (AMD EPYC).", "melt, quench and vibrations of the glass with PET-MAD, 6 runs (99 atoms): 924 to 2,653 s each on 4 vCPUs (AMD EPYC, Intel Xeon).", "r²SCAN relaxation of the glass in our DFT code, 6 runs (99 atoms): 152 to 981 s each on 16 vCPUs (AMD EPYC, Intel Xeon).", "levels of the glass in our DFT code, once with HSE06 and twice with dielectric-dependent PBE0, 6 runs (99 atoms): 371 to 793 s each on 16 vCPUs (AMD EPYC, Intel Xeon).", "melt and quench of the insulator on the channel with PET-MAD, 10 runs (229 atoms): 506 to 1,579 s each on 16 vCPUs (AMD EPYC, Intel Xeon).", "r²SCAN relaxation of the stack in our DFT code, 10 runs (229 atoms): 292 to 938 s each on 16 vCPUs (AMD EPYC, Intel Xeon)."]}